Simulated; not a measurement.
{"formula": "YBi(PO4)2", "space_group": "I-4m2", "property": "point defect", "of": {"defect": "interstitial H"}, "method": {"name": "DD-RSH-CAM supercell at one k-point, with the atoms held where r²SCAN left them after a search in PBEsol, and corrected for its size", "program": "VASP 6.6.1, with our DFT code for the band gap and the permittivities, and pydefect 0.10.1 for the correction", "known_error": "Hydrogen's levels were 0.13 eV from measured ones on average in eight semiconductors, though in wide gaps it came out deep where a shallow state is also seen."}, "notes": ["Charges from +1 to −1 were calculated, in a supercell of 72 atoms whose images lie 9.9 Å apart. There, at one mean-value k-point, away from Γ, VASP relaxed twelve defect structures with PBEsol, and then, with r²SCAN, the best at each charge that the defect held. A relaxation stops, often at its first step in the second functional, once it is predicted to gain under 4 meV more in the first or 8 meV in the second, and that gain is counted. One that runs out of steps may have up to 50 meV left. The size correction (after Kumagai and Oba) uses a static permittivity of 13.4 to 16.6 by axis.", "Only its likeliest places were calculated, so a lower one may have been missed. Only the nearest neighbours are listed, so longer bonds may be left out.", "In our tests on nine oxides of Zn, Cd or main-group metals, DD-RSH-CAM's gap was always wider than the measured one, by 0.7 eV on average. So this gap may be too wide, and levels may lie nearer one edge or both than is given.", "The remaining notes are on the crystal's structure and ground state.", "With spin–orbit coupling a gap in r²SCAN is usually too narrow, so it needn't be nearer the real one than the gap without."], "structure": {"cell": {"a": 7.015, "c": 6.11}, "sites": [["Y", "2a", 0, 0, 0], ["Bi", "2c", 0, 0.5, 0.25], ["P", "2b", 0, 0, 0.5], ["P", "2d", 0, 0.5, 0.75], ["O", "8i", 0.1696, 0, 0.6606], ["O", "8i", 0.3247, 0, 0.0966]], "relaxed_in": "r²SCAN", "starting_structure": "a calculated one, made by putting other elements into a structure from the Materials Project or the Crystallography Open Database and relaxing it with the learned potential PET-OMat"}, "values": {"host_band_gap_eV": 7.66, "stable_charges": [1, -1], "transition_levels": [{"charges": "+1/-1", "above_valence_band_eV": 4.92, "below_conduction_band_eV": 2.74}]}, "ground_state": {"method": "r²SCAN", "program": "our DFT code", "energy_above_hull_meV_per_atom": 22, "magnetic_order": "none"}, "notes_on_the_results": {"notes": ["VASP then ran DD-RSH-CAM on three of the defect's structures and on the perfect cell, with the atoms held. Those are the states that were stable in r²SCAN or might become so, and the hybrid hasn't tested any other charge. The valence-band top is the perfect cell's highest level, moved by r²SCAN's step from its k-point to the true top, and the gap of 7.7 eV is DD-RSH-CAM's by our DFT code. These values leave out spin–orbit coupling, which narrows the ground state's gap by 1.26 eV. DD-RSH-CAM's share of exact exchange falls from 100% at short range to 28% at long range, which is the inverse of the crystal's electronic permittivity, and is half way between at 0.3 Å.", "As the Fermi level rises through the gap, the defect's charge goes from +1 to −1. (+1/−1) lies 4.92 eV above the valence-band top and 2.74 eV below the conduction-band bottom. It takes more than one electron at once (negative U), and there the charge 0 lies 1.33 eV higher.", "Counting from the valence-band top, the study from r²SCAN's energies, in HSE06's gap of 6.2 eV, has (+1/−1) at 3.88 eV. That puts (+1/−1) 2.36 eV below HSE06's conduction-band bottom.", "At a charge of +1, it has 1 O at 1.03 Å. At a charge of −1, it has 1 Bi at 1.89 Å, 1 Y at 2.24 Å and 1 O at 2.26 Å.", "The remaining notes are on the crystal's structure and ground state.", "Without spin–orbit coupling, a wide gap in r²SCAN of an oxide of Bi is typically within about 10% of the measured edge of absorption."]}, "run_times": {"this_property": ["Our DFT code, r²SCAN DFPT permittivity and Born charges with their ground state (12 atoms, 4×4×4 k-mesh, further k-points of its own for the field's response): 25 s on 4 vCPUs (AMD EPYC).", "Our DFT code, RPA@r²SCAN dielectric matrix at one q-point with its ground state (12 atoms, 4 k-points, 627 empty bands, 150 eV screening cutoff): 8 s on 16 vCPUs (AMD EPYC).", "Our DFT code, DD-RSH-CAM single point (12 atoms, 32 k-points): 19 s on 16 vCPUs (Intel Xeon).", "Our DFT code, DD-RSH-CAM's screened stand-in single point with band energies (12 atoms, 32 k-points, bands at 2 k-points): 32 s on 16 vCPUs (Intel Xeon).", "Our DFT code, r²SCAN single point (12 atoms, 4×4×4 k-mesh): 8 s on 4 vCPUs (AMD EPYC).", "Our DFT code, HSE06 single point with band energies (12 atoms, 32 k-points, bands at 2 k-points): 12 s on 16 vCPUs (AMD EPYC).", "Our DFT code, r²SCAN single point with band energies (12 atoms, 5×5×5 k-mesh, bands at 4 k-points): 9 s on 4 vCPUs (Intel Xeon).", "Our DFT code, r²SCAN DFPT Γ-point phonons, permittivity and Born charges with their ground state (12 atoms, 4×4×4 k-mesh, further k-points of its own for the field's response): 21 s on 16 vCPUs (AMD EPYC).", "pydefect, finite-size charge corrections, 14 runs: 2 to 3 s each on 4 vCPUs (AMD EPYC), summing to 32 s.", "Its runs, timed or not, include those on the perfect crystal, and the semilocal search for the defect's structures."]}}